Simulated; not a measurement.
{"formula": "Mg5PtIn", "space_group": "P4/mmm", "property": "optical response and colour of a metal", "method": {"name": "r²SCAN", "program": "dft", "known_error": "In our tests on 21 metals, its reflectance near 633 nm missed the measured one by 4 percentage points in the median, but by 19 to 28 in copper, TiN and AuAl₂, and in an earlier test by 38 in VN."}, "notes": ["The spectrum is that of independent particles, without local fields or spin–orbit coupling. The free electrons' damping isn't calculated, but taken as 0.1 eV. The transitions between bands are smeared by 0.1 eV, and their lifetimes, which would smooth peaks and dips, are left out.", "A reflectance is a flat surface's at normal incidence, and the colour is that of its mirror reflection in daylight. They and ε are means over polarisations. The film is free-standing and has that mean ε, and the sunlight is AM1.5G. The sphere is far smaller than the wavelength, and a value for a range is a mean over photon energy. The dip is the lowest clear local minimum from 390 to 750 nm, and its place is only rough.", "The lowest plasmon is taken as the first energy at which ε₁ rises through zero with an ε₂ under 2, or under 5 if that zero is sharp. The strongest peak of energy loss can lie far higher. Over 8 eV ε₁ often grazes zero, so the plasmon can be many eV wide, and another zero could have counted. Its energy hasn't been tested against measurement."], "structure": {"cell": {"a": 4.546, "c": 7.1}, "sites": [["Mg", "1a", 0, 0, 0], ["Mg", "4i", 0, 0.5, 0.2967], ["Pt", "1b", 0, 0, 0.5], ["In", "1c", 0.5, 0.5, 0]], "relaxed_in": "r²SCAN", "starting_structure": "a calculated one from the Alexandria database"}, "values": {"unscreened_plasma_energy_of_free_electrons_eV": 6.06, "least_unscreened_plasma_energy_over_polarisations_eV": 5.65, "polarisation_of_plasmon_and_onset": "none, as they are those of the mean ε", "lowest_plasmon_eV": 11.81, "interband_onset_eV": null, "reflectance_percent": {"450 nm": 68, "550 nm": 70, "633 nm": 67, "650 nm": 66}, "permittivity_at_633_nm": {"ε1": -11, "ε2": 21}, "dip_in_reflectance": {"wavelength_nm": 490, "reflectance_percent": 65}, "interband_ε2": {"0.5 eV": 55, "0.75 eV": 51, "1 eV": 32, "1.25 eV": 27, "1.5 eV": 27, "2 eV": 21, "3 eV": 9.2, "5 eV": 2.4}, "plasmonic_quality_−ε1/ε2_at_633_nm": 0.5, "colour_CIELAB": {"L*": 86, "a*": 0, "b*": 1, "C*": 1}, "sunlight_absorbed_by_an_opaque_piece_percent": 27, "daylight_through_a_10_nm_film_percent": 22, "width_of_hyperbolic_range_eV": 0.0, "absorption_of_a_small_sphere_in_water_um2_per_um3": {"400 to 700 nm": 14, "700 to 1350 nm": 3.9}, "mean_interband_ε2_from_800_to_2500_nm": 36}, "ground_state": {"method": "r²SCAN", "program": "dft", "energy_above_hull_meV_per_atom": 1, "magnetic_order": "none"}, "notes_on_the_results": {"notes": ["The free electrons' plasma energy is 6.06 eV (6.3 across c and 5.6 along c). With the transitions between bands, the lowest plasmon lies at 11.81 eV, where the mean ε₁ rises through zero and ε₂, with the free electrons' part, is 0.49.", "The mean ε₂ of the transitions between bands is already over 1 at 0.3 eV, the lowest energy that is looked at, so no onset is given. A clear window, in which it stays under 1 just above the plasmon, is looked for only where the plasmon lies under 5 eV.", "At 633 nm, depending on the polarisation, it reflects 64% across c and 72% along c, a contrast of 8 points.", "The absorption of a small sphere of it in water has no strong, clear peak between 0.5 and 5 eV, but rises to 224 μm² per μm³ by 5 eV. The sphere's plasmon needs ε₁ near −3.5 and a small ε₂."]}, "run_times": {"this_property": ["r²SCAN single point with independent-particle optics (7 atoms, 384 k-points, 192-point k-mesh for the optics, 91 bands, k·p interpolation between the k-points): 50 s on 4 vCPUs (AMD EPYC)."]}}